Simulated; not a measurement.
{"material": "Fm-3m Al(111) on R-3m PdCoO₂(0001)", "family": "joints between two conductors", "design": {"substrate": "PdCoO2", "film": "Al", "fit": 1}, "method": "One abrupt interface between two stoichiometric slabs in vacuum, at 0 K, with the film strained to the substrate. Indices are on the axes of each space group's standard setting. Each crystal was relaxed beforehand in r²SCAN+rVV10 in VASP. The learned potential PET-MAD ranked its faces and endings, and with D3 chose the arrangement, and but for magnetic metals and some other magnets set the film's thinning and inner displacements and each slab's far face, which DFT holds as they are. r²SCAN+rVV10 in our DFT code (PAW, 480 eV, dipole correction) relaxed up to 6 Å on each side of the interface, and the same atoms of each slab alone, for up to three pairs of endings. The values are those of the pair with the highest work of separation less the cost of its two cuts, which is the potential's less what the bare slabs gain in DFT.", "check_against_measurements": {"summary": "The works were compared with published values for 30 pairs. The 6 pairs of solid elements, whose values rest on estimated surface energies, were 0.27 J/m² off (root mean square), but the 24 of a metal on a carbide, nitride or boride, mostly measured as liquid drops and then raised by 28% (the median by which the solid metals' calculated surface energies exceed their liquids' measured surface tensions), were 1.3 J/m² too high on average, and their differences hardly beat predicting none (1.15 against 1.26 J/m²). The work functions of 41 faces, nearly all of elements, were 0.31 eV off, and 0.11 eV too low on average. Works between other compounds, and the distance, are unchecked. About a fifth of the library was added after this comparison: most of its magnets, ordered alloys and semimetals, every crystal of over 24 atoms, and those with Pr, Nd or a noble gas.", "properties": {"work of separation": {"bar": "missed, with an error in a change of 1.18 J/m², against a bar of 0.45 and 1.44 for predicting no change", "least_change_taken_as_resolved": "1.45 J/m²"}, "contact potential": {"bar": "missed, with an error in a change of 0.41 eV, against a bar of 0.30 and 0.82 for predicting no change", "least_change_taken_as_resolved": "0.45 eV"}}}, "warnings": ["Nothing tests how far the two crystals would react in time, or whether this interface could be grown. Other faces, endings or oxygen contents can give very different values."], "substrate": {"formula": "PdCoO2", "space_group": "R-3m", "lattice_lengths_A": [2.817, 2.817, 17.74], "face": "(0001)", "cells_in_the_ending": 1, "outer_planes_before_relaxing": "Pd, O at 2.0 Å, Co at 3.0 Å", "on_the_relaxed_bare_face": "each element's outermost atom lies at a depth of 0.0 Å for Pd, 2.0 Å for O and 3.0 Å for Co", "bare_work_function_eV": 4.52}, "film": {"formula": "Al", "space_group": "Fm-3m", "lattice_lengths_A": [3.978, 3.978, 3.978], "face": "(111)", "cells_in_the_ending": 1, "outer_planes_before_relaxing": "Al, Al at 2.3 Å", "note": "The lattice lengths are the unstrained crystal's, and the bare levels the strained film's.", "bare_work_function_eV": 4.1}, "fit": "1 cell of Al(111) on 1 of PdCoO₂(0001), with [1-10] along [1-210], in 6.9 Å² and 14 atoms; the film is strained by +0.1% and +0.1% in the plane and +0.0% along its normal", "values": {"work_of_separation_J_per_m2": 6.12, "shortest_distance_across_A": 2.49, "contact_potential_eV": -0.42}, "standard_errors": {}, "definitions": {"work_of_separation_J_per_m2": "The energy to part the interface into two relaxed slabs, with the film still strained.", "shortest_distance_across_A": "The shortest distance between an atom of the substrate and one of the film.", "contact_potential_eV": "The film's work function less the substrate's, on the bare faces that join."}, "search": ["the learned potential PET-MAD, with D3's dispersion, relaxed 32 placings of 2 pairs of endings, and has a work of separation of 5.98 J/m² for this one", "PdCoO₂ ends, before relaxing and in one cell of its face, in Pd, O at 2.0 Å, Co at 3.0 Å"], "other_endings": ["in the same DFT with PdCoO₂ ending in O, Co at 1.0 Å, O at 1.9 Å, which ranks 1.50 J/m² behind: contact potential −3.79 eV and work of separation 4.60 J/m², with a bare work function of 7.89 eV for PdCoO₂ and Al–O nearest across (its joined cell's furthest atom, of O, moved 0.05 Å)"], "bonding": "shortest distance across 2.49 Å (Al–Pd, the film's atom first); contacts within 1.17 times their covalent radii and 0.7 Å of both atoms' shortest: Al–Pd 43.7 per nm² at 2.49 Å", "structure": {"cell_A": [[2.817, 0.0, 0.0], [-1.409, 2.44, 0.0], [0.0, 0.0, 38.4]], "symbols": "O Co O Pd O Co O Pd Al Al Al Al Al Al", "substrate_atoms": 8, "positions_from_the_learned_potential_A": [[1.41, 0.82, 7.62], [0.0, 1.63, 8.49], [0.0, 0.01, 9.47], [0.0, 0.0, 11.44], [-1.41, 2.44, 13.43], [1.41, 0.81, 14.38], [-0.0, 1.63, 15.33], [-0.01, 1.63, 17.45], [-0.01, 1.63, 30.78], [2.81, 0.0, 28.46], [1.4, 0.82, 26.17], [-0.01, 1.63, 23.87], [2.8, 0.01, 21.6], [1.4, 0.81, 19.32]], "relaxed_positions_A": [[1.41, 0.82, 7.62], [0.0, 1.63, 8.49], [0.0, 0.01, 9.47], [0.0, 0.0, 11.44], [-1.41, 2.44, 13.43], [1.41, 0.81, 14.38], [0.0, 1.63, 15.35], [-0.01, 1.63, 17.48], [0.01, 1.61, 30.9], [2.83, -0.01, 28.58], [1.42, 0.8, 26.29], [0.02, 1.62, 23.99], [2.81, 0.0, 21.67], [1.4, 0.82, 19.36]], "largest_force_eV_per_A": 0.007}, "run_times": ["structure search with the learned potential PET-MAD and D3 (14 atoms): 65 s on 16 vCPUs (Intel Xeon).", "r²SCAN+rVV10 relaxation of a slab in our DFT code, 5 runs (6 to 14 atoms): 15 to 27 s each on 16 vCPUs (AMD EPYC).", "r²SCAN+rVV10 single point of a slab in our DFT code, 5 runs (6 to 14 atoms): 5 to 43 s each on 16 vCPUs (AMD EPYC, Intel Xeon)."]}